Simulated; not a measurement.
{"film": "amorphous In–Ga–Zn oxide (In:Ga:Zn = 2:1:1)", "defect": "an oxygen vacancy", "method": "Plane-wave PAW DFT in VASP 6.6.1, with the potentials In_d, Ga_d_GW, Zn, O and H, at 450 eV, in a periodic amorphous cell of about 72 metal atoms, made self-consistent at the one k-point (¼, ¼, ¼). Each run begins with a rough one in PBEsol, which in a charged cell gives a BRMIX warning, as it starts from neutral atoms. Every run is a single point at a structure that r²SCAN relaxed in our DFT code, in a cell that a learned potential had quenched. A defect's structure is a minimum from a search about one site. It needn't be the lowest there, nor its charge the stable one. The cell has one defect for about 100 O, and a uniform background cancels any charge. Its O are matched to the perfect film's by the least movement, which also names any vacant site, and a distance from the defect is from the nearest of that site and its H. r²SCAN and LAK are meta-GGAs, and HSE06 is a screened hybrid. A shift is a core electron's binding energy, as XPS sees it, less its element's mean in the perfect cell. An initial-state shift has no hole, and is that of the depth of r²SCAN's 1s level, for the metals too. A shift with the hole comes from the cost in total energy of taking an electron from one atom's O 1s, In 3d, Ga 2p or Zn 2p shell and out of the cell, while the valence electrons relax, without spin, and the atoms and the other core electrons are held. That cost less the 1s level's depth is set against its mean over eight O, or two atoms of that metal, drawn at random from the perfect cell, and the difference is added to the initial-state shift. A defect's cell is aligned with the perfect one on the levels of the half of the atoms that lie furthest from the defect. The atoms described are any hydroxyl's O, the nearest metal to any H on metal and, where electrons are trapped, the nearby metal or pair of metals whose spheres gain most s electrons in r²SCAN. Beside an H, those must also match the metals that hold the electrons in our DFT code. If that leaves no O or no metal, the most changed one is added, which is that within 4 Å whose 1s level the defect moves most, up or down. In, Ga and Zn count as bonded to O within 2.65, 2.35 and 2.5 Å, and to H within 2.45, 2.2 and 2.25, and H to O within 1.3.", "film's_making": "The film is modelled by 8 cubic, periodic and stoichiometric cells of 171 atoms, with no surface and no hydrogen of their own. A learned potential cooled each from a melt, at 10 K/ps from 1,900 to 700 K, at no pressure. r²SCAN relaxed the cells to zero pressure, though a cube keeps a shear stress of about 1 GPa, and aged them: it put a vacancy (neutral, and +2) or a proton at each O, or a hydride beside each metal atom, relaxed, undid that and relaxed again, and kept any form that was over 0.04 eV lower with no O–O or metal–metal bond. A wider search can still find lower ones. A sputtered or ALD film isn't made so, and its structure may differ.", "known_errors": "An initial-state shift can have the wrong sign beside a defect: in our first 450 or so defects, r²SCAN's hole added 0.4 to 1.0 eV at a hydroxyl, and took 0.3 to 1.0 eV from a metal with trapped electrons, 0.2 ± 0.1 from a hydride's metal and 0.1 ± 0.2 from an O beside a vacancy. Beside a charged defect that was alone, with no free carriers, the shifts would be roughly 0.2 eV higher for each positive charge and lower for each negative one, which can be 100% of them, and that isn't added. The few drawn atoms leave the zero of the shifts with a hole unsure by about 0.04 eV, or 8% of a shift of 0.5 eV. In five defects' cells, a cutoff of 600 eV or four k-points moved r²SCAN's shifts by at most 0.01 eV, or 2% of their mean size. Between gases, such shifts were within about 5% of those of PySCF with all electrons, though each metal had only two or three gases. No larger cell was tried, and no second code has repeated a film.", "lab_check": "Against hydroxyls' measured O 1s shifts in eight crystalline hydroxides and oxyhydroxides, r²SCAN's were 14% (0.16 eV) off on average, mostly too small, which passes our bar of 25%. LAK's and HSE06's were 12% off. In amorphous InGaZnO₄, ZnGa₂O₄ and ZnAl₂O₄, seven separations of O 1s from a metal's line, less the same in that metal's own oxide, were 92% (0.23 eV) off in r²SCAN, which misses that bar, though the sources themselves scatter by 0.1 to 0.3 eV. The shifts of metal–metal bonds in GaSe and InSe had the right sign and were 33% too small, but are too few for a test. No shift at a vacancy or a hydride was checked.", "series": "XPS shifts: oxygen vacancies in amorphous In–Ga–Zn oxide (In:Ga:Zn = 2:1:1)", "cell": {"name": "cell 2, site 152", "atoms_with_no_defect": "In36 Ga18 Zn18 O99", "side_Å": 13.01, "film's_density_g/cm³": 6.1}, "charge": "+2", "metals_about_the_vacant_site_in_the_perfect_film": "InGa2", "atoms_within_4_Å_of_the_defect_or_described_below,_by_their_numbers_in_this_cell,_xyz_in_Å": "the vacant site: 0.00 0.00 0.00; In 16: -0.82 1.33 1.37; O 124: -2.28 0.41 0.22; O 158: 2.28 1.03 -0.27; Ga 43: -2.11 -1.46 0.00; O 131: -0.78 -2.40 0.89; O 128: -0.11 2.69 -0.41; Ga 49: 1.26 1.89 -1.55; O 114: 0.75 -2.13 -1.93; O 140: 0.25 1.17 -2.89; O 134: -0.79 -0.07 3.05; Zn 69: -0.01 -1.80 2.63; In 30: 3.19 -0.55 0.78; O 79: 0.58 2.43 2.39; O 145: 2.33 0.10 2.59; O 89: -2.34 -1.93 -1.73; O 153: 2.50 -2.49 0.57; In 25: 0.74 -3.49 -0.29; In 3: 1.07 -0.72 -3.39", "atoms": [{"line": "O 1s of atom 114", "is": "the most changed O within 4 Å", "neighbours_(and_how_many_O_each_metal_has)": "In at 2.06 Å (5 O), In at 2.13 Å (6 O), In at 2.15 Å (5 O)", "from_the_defect_Å": 2.97, "in_the_perfect_film": "Ga at 1.97 Å (4 O), In at 2.19 Å (5 O), In at 2.24 Å (6 O), In at 2.34 Å (6 O)", "moved_from_there_Å": 0.26, "initial-state_shift_in_r²SCAN_eV": -0.87, "of_which_the_change_from_the_perfect_film_eV": -1.05, "shift_with_the_hole_eV": {"r²SCAN": -1.02, "LAK": -1.01, "HSE06": -1.04}}, {"line": "In 3d of atom 16", "is": "the most changed metal within 4 Å", "neighbours": "O at 2.05, 2.07, 2.19, 2.19 and 2.35 Å; nearest metal In at 3.21 Å", "from_the_defect_Å": 2.08, "in_the_perfect_film": "O at 2.09, 2.10, 2.12, 2.15, 2.25 and 2.53 Å; nearest metal Ga at 3.08 Å", "moved_from_there_Å": 0.25, "initial-state_shift_in_r²SCAN_eV": 0.84, "of_which_the_change_from_the_perfect_film_eV": 0.78, "shift_with_the_hole_eV": {"r²SCAN": 0.71, "LAK": 0.74, "HSE06": 0.78}}], "other_atoms_within_4_Å": {"columns": "the atom (and its neighbours), its distance from the defect in Å, its initial-state shift in r²SCAN, and the change in that from the perfect film, in eV", "rows": ["O 124 (In2Ga, was In2Zn) 2.33 0.91 0.94", "O 158 (In2Ga) 2.51 -0.15 -0.06", "Ga 43 (4 O) 2.57 0.25 0.04", "O 131 (In2GaZn) 2.68 0.41 0.04", "O 128 (In3Ga) 2.72 0.59 0.14", "Ga 49 (4 O) 2.75 0.28 0.22", "O 140 (InGaZn) 3.12 -0.15 -0.28", "O 134 (In3Zn) 3.15 0.28 0.13", "Zn 69 (4 O) 3.19 0.23 0.04", "In 30 (5 O) 3.32 0.06 -0.11", "O 79 (In2GaZn) 3.46 0.12 0.22", "O 145 (InGa2) 3.49 0.15 0.01", "O 89 (Ga2, was InGa2) 3.49 -0.22 -0.11", "O 153 (In4) 3.58 0.08 0.00", "In 25 (6 O) 3.58 -0.47 -0.36", "In 3 (5 O) 3.63 -0.43 -0.66"]}, "initial-state_shifts_in_r²SCAN_of_the_cell's_98_O": {"mean_change_from_the_perfect_film_of_the_11_within_4_Å_eV": 0.0, "greatest_eV": {"here": 1.12, "at_the_same_sites_in_the_perfect_film": 1.22}, "number_over_+0.8_eV": {"here": 3, "at_the_same_sites_in_the_perfect_film": 1}}, "rough_addition_to_the_shifts_beside_the_defect_if_it_were_alone,_with_no_background_or_free_carriers,_as_a_point_charge_in_the_film's_calculated_static_permittivity_eV": 0.37, "mean_seconds_for_one_hole_on_16_vCPUs,_with_the_last_two_starting_from_r²SCAN's_orbitals": {"the start in PBEsol": 198, "r²SCAN": 324, "LAK": 361, "HSE06": 2138}, "run_times": ["r²SCAN ground state, with core levels and field gradients, in VASP, 2 runs (170 to 171 atoms): 487 to 616 s each on 16 vCPUs (AMD EPYC).", "single points with a core hole in r²SCAN, then LAK, then HSE06, in VASP, 2 runs (170 atoms): 2,235 to 3,811 s each on 16 vCPUs (AMD EPYC, Intel Xeon).", "LAK ground state, with core levels and field gradients, in VASP (170 atoms): 506 s on 16 vCPUs (Intel Xeon).", "HSE06 ground state, with core levels and field gradients, in VASP (170 atoms): 3,200 s on 16 vCPUs (AMD EPYC)."]}